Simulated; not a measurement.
{"formula": "Ra2ZnAs2", "space_group": "Ibam", "property": "relaxed structure and formation energy", "method": {"name": "r²SCAN+rVV10", "program": "dft", "known_error": "On compounds with a large volume per atom in our tests, it missed measured formation enthalpies by 0.06 eV per atom and volumes by 1.7% on average."}, "notes": ["A learned potential took the relaxation's first steps, and DFT finished it. No distortion of lower symmetry was looked for, except any that an order of spins or orbitals brings, so the crystal may be unstable against one.", "The values with spin–orbit coupling rest on a further run, with no atom moved. All the others leave it out.", "The hull is built from a list of measured and predicted phases of these elements, in the same method. Most of those were relaxed by a learned potential and then loosely by DFT, which in a few left the potential's cell as it was.", "The formation energy is relative to bcc Ra, hcp Zn and grey As.", "Nearly all the compounds of Ra from which the hull is built are copies of like elements' compounds, so a missing competing phase is likelier than usual.", "Radium has no stable isotope, so this crystal is radioactive."], "caution": "Some of these results are doubtful; see the notes after them.", "structure": {"cell": {"a": 7.047, "b": 13.796, "c": 6.656}, "sites": [["Ra", "8j", 0.1944, 0.3603, 0], ["Zn", "4a", 0, 0, 0.25], ["As", "8j", 0.1956, 0.1046, 0]], "relaxed_in": "r²SCAN+rVV10", "before_relaxation": {"source": "a calculated one, made by putting other elements into a structure from the Materials Project or the Crystallography Open Database, with its cell estimated from like compounds, by learned potentials and a fit to DFT's volumes", "space_group": "Ibam", "cell": {"a": 7.134, "b": 13.924, "c": 6.736}, "sites": [["Ra", "8j", 0.192, 0.361, 0], ["Zn", "4a", 0, 0, 0.25], ["As", "8j", 0.1866, 0.1025, 0]]}}, "values": {"formation_energy_eV_per_atom": -1.049, "energy_above_hull_meV_per_atom": 0, "cohesive_energy_eV_per_atom": 3.28, "band_gap_eV": 0.95, "gap_is_direct": false, "least_direct_gap_eV": 1.11, "density_g_per_cm3": 6.85, "volume_Å3_per_atom": 32.35, "magnetic_order": "none", "formation_energy_with_spin_orbit_eV_per_atom": -1.052, "band_gap_with_spin_orbit_eV": 0.96, "least_direct_gap_with_spin_orbit_eV": 0.96, "dimensions_of_bonding": 3, "is_polar": false, "nearest_neighbours_Å": {"Zn–As": 2.6, "Ra–Zn": 3.33}, "neighbours": {"Ra": "2 Zn at 3.33 Å, 6 As at 3.45 to 3.56 Å and 2 Ra at 4.31 Å [RaAs₆ octahedron, angles 69 to 102°]", "Zn": "4 As at 2.60 Å, 2 Zn at 3.33 Å and 4 Ra at 3.33 Å [ZnAs₄ tetrahedron, angles 100 to 116°]", "As": "2 Zn at 2.60 Å (80° apart) and 6 Ra at 3.45 to 3.56 Å"}, "lowest_mixture_of_other_formulas": [{"formula": "Ra5As4", "space_group": "Cmce", "share_of_atoms": 0.586, "formation_energy_eV_per_atom": -1.208, "structure_is_by_analogy": true}, {"formula": "RaZn2As2", "space_group": "Pnma", "share_of_atoms": 0.349, "formation_energy_eV_per_atom": -0.785, "structure_is_by_analogy": true}, {"formula": "RaZn13", "space_group": "Fm-3c", "share_of_atoms": 0.065, "formation_energy_eV_per_atom": -0.179, "structure_is_by_analogy": true}], "energy_above_that_mixture_meV_per_atom": -56}, "notes_on_the_results": {"notes": ["Through its 6 As, Ra shares faces with 2 Zn, edges with 12 Ra, and corners with 6 Ra (Ra–As–Ra 149 to 167°) and 6 Zn. Through its 4 As, Zn shares faces with 4 Ra, edges with 2 Zn, and corners with 12 Ra.", "Another structure of this formula, one built by analogy with a form of Ba₂CdAs₂, in space group Cmc2_1, lies 47 meV per atom above the crystal.", "The relaxed crystal is itself among the listed phases, one built by analogy with a form of Ba₂ZnAs₂.", "No moments survive from a start with parallel spins.", "The band gap is indirect, from a point near k = (0.5, 0, 0) to the zone-boundary point k = (0, 1, 0). The least direct gap lies at a point near k = (0, 0.89, 0). Here k is in the reciprocal axes of the conventional cell.", "At its size, the gap in r²SCAN+rVV10 is typically 20 to 40% too narrow, by our tests, and can be under half the real one."]}, "run_times": {"relaxation_and_ground_state": ["The learned potential PET-MAD, first guess at the structure, which DFT may not use (10 atoms): 8 s on 4 vCPUs (Intel Xeon).", "r²SCAN+rVV10 single point, 3 runs (10 atoms): from 30 s (36 k-points) to 79 s (32 k-points, spin-polarised) on 4 vCPUs (AMD EPYC), summing to 2.8 min.", "r²SCAN+rVV10 relaxation (10 atoms, 72 k-points, 6 steps): 62 s on 16 vCPUs (AMD EPYC).", "r²SCAN+rVV10 single point with band energies (10 atoms, 75 k-points, bands at 90 k-points): 23 s on 16 vCPUs (AMD EPYC).", "r²SCAN+rVV10 single point with band energies, 2 runs (10 atoms, 75 k-points): 39 s (bands at 11 k-points) and 44 s (bands at 7 k-points) on 4 vCPUs (AMD EPYC).", "r²SCAN+rVV10+SOC single point with band energies (10 atoms, 36 k-points, bands at 12 k-points): 65 s on 16 vCPUs (AMD EPYC).", "Together these used 57 vCPU-minutes."]}}